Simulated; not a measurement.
{"formula": "MgPd", "space_group": "Pm-3m", "property": "surface energy and work function", "of": {"face": "(1 0 0)", "terminations": ["Mg, with Pd at 1.58 Å beneath it as cut", "Pd, with Mg at 1.58 Å beneath it as cut"]}, "method": {"name": "r²SCAN on a slab", "program": "dft", "known_error": "In our r²SCAN tests, work functions were 0.2 eV too low on average and up to 0.7 (37 faces of 16 crystals), and five elements' mean surface energies within 21% of measurement; compounds' are untested."}, "notes": ["The surface stress is rough: in our test on one face of a metal, it went from 0.8 to 1.9 N/m with the mesh and the thickness.", "The cut breaks 40.2 Mg–Pd (2.73 Å), 10.0 Mg–Mg (3.15 Å) and 10.0 Pd–Pd (3.15 Å) bonds per nm², for the two new faces together.", "The slab's two sides differ, so its energy and stress are their means, and any pair of numbers is in the order of the terminations.", "The slab is bare and stoichiometric. A learned potential (PET-OMat) chose its cut and starting positions, from which r²SCAN relaxed it, with its middle held. A reconstruction may have been missed, and no other thickness was tried."], "values": {"mean_surface_energy_J_per_m2": 1.58, "work_function_eV": [3.1, 4.5], "mean_tensile_surface_stress_averaged_over_directions_N_per_m": 1.1, "outer_atoms_move_out_from_slab_middle_A": [{"Mg": -0.07}, {"Pd": -0.12}]}, "structure": {"cell": {"a": 3.155}, "sites": [["Mg", "1a", 0, 0, 0], ["Pd", "1b", 0.5, 0.5, 0.5]], "relaxed_in": "r²SCAN", "starting_structure": "a measured one from the Crystallography Open Database", "slab": {"atoms": 10, "thickness_A": 15.8, "surface_cell": {"a": 3.15, "b": 3.15, "gamma": 90.0}}}, "ground_state": {"method": "r²SCAN", "program": "dft", "energy_above_hull_meV_per_atom": 0, "magnetic_order": "none"}, "notes_on_the_results": {"notes": ["Another cut of this face gives 1.6 J/m²."]}, "run_times": {"this_property": ["The learned potential PET-OMat, first guess at the structure, which DFT may not use (2 atoms): 9 s on 4 vCPUs (AMD EPYC).", "The learned potential PET-OMat, screening and relaxations of candidate slabs, 3 runs (at most 112 atoms): from 23 s (1 face) to 43 s (7 faces) on 16 vCPUs, summing to 89 s.", "r²SCAN relaxation in a fixed cell (14 atoms, 108 k-points, cell with vacuum, 4 steps): 28 s on 4 vCPUs (Intel Xeon 6975P-C).", "r²SCAN single point, 3 runs: from 15 s (2 atoms, 7,020 k-points) to 69 s (4 atoms, 3,276 k-points) on 4 vCPUs, summing to 2.0 min.", "r²SCAN relaxation in a fixed cell, 4 runs (cell with vacuum, 4 steps): from 8 s (10 atoms, 144 k-points) to 27 s (36 atoms, 45 k-points) on 16 vCPUs (AMD EPYC), summing to 58 s.", "r²SCAN single point, 4 runs: from 14 s (2 atoms, 6,804 k-points) to 56 s (2 atoms, 6,084 k-points) on 4 vCPUs (Intel Xeon), summing to 2.3 min.", "r²SCAN single point, 3 runs (cell with vacuum): from 9 s (18 atoms, 169 k-points) to 57 s (36 atoms, 91 k-points) on 16 vCPUs, summing to 82 s.", "Together these used 81 vCPU-minutes.", "These runs were for 5 cuts of its faces together."]}}